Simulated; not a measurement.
{"formula": "La2Rh2Ga", "space_group": "Cmce", "property": "surface energy and work function", "of": {"face": "(0 0 1)", "terminations": ["half a plane of La, with Ga at 0.64 Å beneath it as cut", "half a plane of La, with 2 Rh at 1.15 Å beneath it as cut"]}, "method": {"name": "r²SCAN on a slab", "program": "dft", "known_error": "In our r²SCAN tests, work functions were 0.2 eV too low on average and up to 0.7 (37 faces of 16 crystals), and five elements' mean surface energies within 21% of measurement; compounds' are untested."}, "notes": ["The surface stress is rough: in our test on one face of a metal, it went from 0.8 to 1.9 N/m with the mesh and the thickness.", "The cut leaves half of one plane on each side, and a face that ends in a whole plane can have very different values.", "The cut breaks 16.3 La–Rh (2.92 to 3.28 Å), 14.6 La–La (3.54 to 4.03 Å), 9.8 La–Ga (3.38 to 3.56 Å) and 6.5 Rh–Ga (2.55 Å) bonds per nm², for the two new faces together.", "The slab's two sides differ, so its energy and stress are their means, and any pair of numbers is in the order of the terminations.", "The slab is bare and stoichiometric. A learned potential (PET-OMat) chose its cut and starting positions, from which r²SCAN relaxed it, with its middle held. A reconstruction may have been missed, and no other thickness was tried."], "caution": "Some of these results are doubtful; see the notes after them.", "structure": {"cell": {"a": 5.969, "b": 10.304, "c": 7.172}, "sites": [["La", "8f", 0, 0.1603, 0.4107], ["Rh", "8e", 0.25, 0.4004, 0.25], ["Ga", "4a", 0, 0, 0]], "relaxed_in": "r²SCAN", "starting_structure": "a calculated one from the Open Quantum Materials Database", "slab": {"atoms": 40, "thickness_A": 14.3, "surface_cell": {"a": 5.97, "b": 10.3, "gamma": 90.0}}}, "values": {"mean_surface_energy_J_per_m2": 1.11, "work_function_eV": [3.12, 2.7], "mean_tensile_surface_stress_averaged_over_directions_N_per_m": 1.9, "outer_atoms_move_out_from_slab_middle_A": [{"La": -0.3}, {"La": 0.12}]}, "ground_state": {"method": "r²SCAN", "program": "dft", "energy_above_hull_meV_per_atom": 21, "magnetic_order": "none"}, "notes_on_the_results": {"notes": ["Another cut of this face gives 1.24 J/m², as the mean of its two sides.", "Another cut of this face, which the learned potential puts about as low or lower, wasn't calculated to the end or failed a check.", "The remaining notes are on the crystal's structure and ground state.", "Another structure of this formula, one from Alexandria in space group C2/c, lies 19 meV per atom below the crystal."]}, "run_times": {"this_property": ["The learned potential PET-OMat, screening and relaxations of candidate slabs, 3 runs (at most 112 atoms): from 39 s (1 face) to 6.6 min (13 faces) on 16 vCPUs (AMD EPYC), summing to 8.9 min.", "r²SCAN relaxation in a fixed cell, 6 runs (cell with vacuum): from 2.8 min (30 atoms, 42 k-points, 5 steps) to 1.7 h (60 atoms, 24 k-points, 13 steps) on 16 vCPUs, summing to 3.3 h.", "r²SCAN single point, 11 runs: from 27 s (10 atoms, 10×10×10 k-mesh) to 7.5 min (40 atoms, 60 k-points, cell with vacuum) on 16 vCPUs, summing to 28 min.", "Together these used 63 vCPU-hours.", "These runs were for 6 cuts of its faces together."]}}